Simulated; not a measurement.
{"formula": "NaCd2ScCl8", "space_group": "P2/m", "property": "refractive index and optical absorption", "method": {"name": "r²SCAN+rVV10 by independent particles, moved to HSE06's gap, without excitons, local fields, phonons or spin–orbit coupling", "program": "dft", "known_error": "In our tests on 54 crystals with direct gaps over 1.2 eV, it missed the refractive index measured below the gap by 3% on average, while Abbe numbers were about a quarter too high, and absorption near the edge was often only half the measured."}, "notes": ["The onsets rest on HSE06's gap, which is too narrow in such halides, and leave out excitons, which lower a real edge and so take back part of that error. In our tests on five, that gap lay from 1.5 eV under the measured edge of absorption to 0.3 above it.", "The remaining notes are on the crystal's structure and ground state.", "The gap of a halide in r²SCAN+rVV10 is typically 25 to 35% too narrow, by our tests."], "values": {"refractive_index_at_long_wavelengths": 1.83, "electronic_permittivity": 3.35, "refractive_index_at_589_nm": 1.87, "refractive_index_at_589_nm_by_polarisation": {"at 34° from c": 1.84, "at 34° from a": 1.88, "along b": 1.89}, "birefringence_at_long_wavelengths": 0.04, "birefringence_at_589_nm": 0.042, "abbe_number": 30, "onset_of_direct_absorption_at_1_per_μm_eV": 4.9, "onset_above_band_gap_eV": 0.15, "onset_of_direct_absorption_at_10_per_μm_eV": 5.14, "direct_absorption_at_589_nm_per_μm": 0, "efficiency_of_an_ideal_solar_cell_0.5_μm_thick_by_direct_absorption_percent": 0.0}, "structure": {"cell": {"a": 5.911, "b": 7.814, "c": 6.267, "beta": 90.03}, "sites": [["Na", "1a", 0, 0, 0], ["Cd", "2l", 0.5, 0.245, 0.5], ["Sc", "1b", 0, 0.5, 0], ["Cl", "2m", 0.2629, 0, 0.3453], ["Cl", "2n", 0.2535, 0.5, 0.3319], ["Cl", "4o", 0.2366, 0.2727, 0.8419]], "relaxed_in": "r²SCAN+rVV10", "starting_structure": "a calculated one from the Alexandria database"}, "ground_state": {"method": "r²SCAN+rVV10", "program": "dft", "energy_above_hull_meV_per_atom": 26, "magnetic_order": "none"}, "notes_on_the_results": {"notes": ["Every transition is moved up by 0.95 eV, which makes the least direct gap 4.84 eV, as in HSE06. The band gap in HSE06 is 4.76 eV, and without phonons nothing is absorbed between the two.", "The transition across r²SCAN+rVV10's least direct gap, at Γ, is weak: its Kane energy 2|p|²/m is 0.50 eV, as a mean over polarisations. The first transition at that point whose mean Kane energy is 1 eV or more lies 1.02 eV higher.", "Some polarisation reaches 1 per μm at 4.85 eV, and at 5.00 eV all of them do, a spread of 0.15 eV. The first polarisation lies at 14° from a and the last along b, 90° apart.", "Up to 12 eV, the mean ε₂, smoothed by 0.1 eV, has peaks of 2.9 at 5.6 eV, 3.1 at 7.7 eV, 2.8 at 8.8 eV and 3.7 at 9.7 eV."]}, "run_times": {"this_property": ["HSE06 single point with band energies (12 atoms, 24 k-points, bands at 7 k-points): 20 s on 16 vCPUs (Intel Xeon).", "r²SCAN+rVV10 single point with independent-particle optics (12 atoms, 60 k-points, 117 bands, k·p interpolation between the k-points): 2.1 min on 4 vCPUs (Intel Xeon).", "r²SCAN+rVV10 single point with independent-particle optics (12 atoms, 60 k-points, 1 k-point for the optics, 33 empty bands): 35 s on 4 vCPUs (Intel Xeon).", "Together these used 16 vCPU-minutes."]}}